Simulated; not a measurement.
{"molecule": "Rh(PF3)4", "what": "The cross section and rate for the ionisation of tetrakis(trifluorophosphine)rhodium by electrons, with its polarisability, in the gas", "formula": "F12P4Rh", "ligands": {"PF3": "trifluorophosphine"}, "about": "Each species is calculated as one molecule in vacuum, in its lowest form found. Molecules are chosen to fill series, and some have never been made.", "series": ["The ions of M(PF3)4, in the gas", "The ions of Rh(PF3)ₙ, in the gas"], "method": {"structure": "The lowest form found of the neutral, a doublet, from starts that the learned potential OrbMol-v2 proposed. It was relaxed in ωB97X-D3(BJ), in PySCF.", "cross_section": "The binary-encounter-Bethe (BEB) model of Kim and Rudd (Phys. Rev. A 50, 3954), a formula with no fitted constant, on the binding and kinetic energies of Hartree–Fock orbitals from PySCF 2.15.1. Those are in def2-TZVP. The level with the largest share (98%) of the orbital that ωB97X-D3(BJ)'s ion lacks is moved to ωB97M-V's vertical ionisation energy, as is any that lies above that, and the others keep Hartree–Fock's energies, which are often too deep. The rates depend strongly on those levels, so they're rougher than the peak. It's the total over all the ions that a collision gives, but leaves out excitation followed by autoionisation. Orbitals of like energies are listed together. Atoms beyond Ne have that basis uncontracted, and SBKJC core potentials, after Huo and Kim (Chem. Phys. Lett. 319, 576). Ionisation from those cores is left out.", "on_G₀W₀'s_levels": "The same sum, on ωB97X-D3(BJ)'s orbitals in that basis, with their binding energies from PySCF's G₀W₀ (density-fitted, by analytic continuation), and with no level moved. Each estimates a band of the photoelectron spectrum, without spin–orbit coupling, though beyond about 20 eV a real band often breaks up into satellites. Levels that DFT puts deeper than 40 eV only keep DFT's energies, and are marked so. A level's make-up is Löwdin's, in the free atoms' orbitals. Each spin has levels of its own, which only roughly stand for the ion's multiplets.", "dipole_and_polarisability": "ωB97M-V without its VV10 term, in PySCF, with all electrons in x2c-TZVPPall and diffuse functions. The polarisability is the electronic part alone, from the dipole in small static fields."}, "checks_against_measurements": ["On 1 measured peak cross section of a transition metal's compound, BEB on Hartree–Fock's levels is off by 0.30 Å² (2.0%), but that is too few to judge. BEB on G₀W₀'s levels is off by 9.7%.", "The rates, and the cross sections away from the peak, aren't checked.", "On 23 measured first photoelectron bands of transition metals' compounds (mostly closed shells), G₀W₀ is off by a mean of 0.25 eV (2.6%) and at most 0.7 eV, which passes the limit of 5% that was set beforehand. Their deeper levels aren't checked.", "On 16 measured polarisabilities (of hydrides, halides, three metallocenes and OsO4), ωB97M-V is off by a mean of 0.31 Å³ (3.6%), which passes the limit of 6% that was set beforehand, as do its trends. It had no case like this one, so this counts as unchecked."], "vertical_ionisation_energy_eV": {"ωB97M-V": 8.13, "PBE0-D3(BJ)": 8.12, "r²SCAN-D4": 8.04, "B2GP-PLYP-D3(BJ)": 8.27}, "Hartree–Fock_orbitals_[binding_eV,kinetic_eV,electrons]": [[8.9, 48.3, 1, "moved to the ionisation energy"], [10.6, 57.4, 1], [10.9, 55.7, 1], [11.2, 57.7, 2], [11.8, 65.4, 1], [12.4, 63.7, 1], [13.6, 64.9, 2], [15.3, 53.9, 4], [15.5, 55.7, 1], [16.8, 57.8, 1], [16.9, 53.1, 2], [18.8, 90.4, 12], [19.1, 88.2, 12], [20.3, 81.7, 16], [21.5, 69.4, 6], [22.1, 66.8, 3], [22.2, 74.8, 15], [25.7, 62.6, 8], [45.2, 104.7, 16], [46.7, 92.6, 8], [65.2, 64.7, 4], [66.4, 64.6, 2], [103.0, 43.2, 2], [717.3, 1013.4, 24]], "BEB_cross_section_Å²": {"10 eV": 0.156, "12 eV": 0.473, "15 eV": 1.33, "20 eV": 3.35, "30 eV": 10.1, "50 eV": 18.2, "70 eV": 21.8, "100 eV": 23.5, "200 eV": 21.6, "500 eV": 14.3, "1000 eV": 9.11}, "its_peak": {"eV": 113, "Å²": 23.6}, "BEB_rate_coefficient_for_Maxwellian_electrons_m³_per_s": {"kT = 2 eV": {"value": 2.8e-16, "with_the_methods'_highest_and_lowest_ionisation_energies": [2.7e-16, 2.9e-16]}, "kT = 3 eV": {"value": 2.1e-15, "with_the_methods'_highest_and_lowest_ionisation_energies": [2.1e-15, 2.2e-15]}, "kT = 5 eV": {"value": 1.5e-14, "with_the_methods'_highest_and_lowest_ionisation_energies": [1.5e-14, 1.5e-14]}, "kT = 10 eV": {"value": 1e-13, "with_the_methods'_highest_and_lowest_ionisation_energies": [1e-13, 1e-13]}}, "on_G₀W₀'s_levels": {"G₀W₀_levels_[binding_eV,kinetic_eV,electrons,make-up]": [[8.0, 52.5, 1, "30% P 3p, 24% Rh 4d"], [9.3, 59.8, 1, "49% Rh 4d"], [9.6, 60.2, 2, "49% Rh 4d"], [9.9, 63.0, 2, "66% Rh 4d"], [10.4, 64.8, 1, "82% Rh 4d"], [11.5, 66.7, 2, "84% Rh 4d"], [13.3, 61.5, 2, "36% Rh 4d, 32% F 2p"], [13.5, 62.0, 2, "36% Rh 4d, 32% F 2p"], [14.1, 62.2, 1, "39% Rh 4d, 36% F 2p"], [14.8, 64.1, 3, "50% F 2p, 21% Rh 4d"], [16.1, 93.0, 8, "100% F 2p"], [16.5, 88.8, 16, "96% F 2p"], [17.7, 81.9, 16, "98% F 2p"], [18.8, 64.4, 6, "74% F 2p"], [19.5, 67.1, 4, "74% F 2p"], [19.7, 75.0, 14, "82% F 2p"], [22.8, 63.1, 7, "57% F 2p, 25% P 3s"], [22.9, 57.3, 1, "49% F 2p, 28% P 3s"], [38.5, 105.4, 16, "88% F 2s"], [40.0, 90.0, 8, "75% F 2s"], [57.9, 65.1, 6, "98% Rh 4p", "DFT's"], [91.2, 43.9, 2, "96% Rh 4s", "DFT's"], [675.4, 1012.8, 24, "100% F 1s", "DFT's"]], "BEB_cross_section_Å²": {"8 eV": 0.000223, "10 eV": 0.233, "12 eV": 0.95, "15 eV": 2.27, "20 eV": 5.95, "30 eV": 14.7, "50 eV": 23.9, "70 eV": 27.6, "100 eV": 29.1, "200 eV": 26.1, "500 eV": 17.0, "1000 eV": 10.7}, "its_peak": {"eV": 104, "Å²": 29.1}, "BEB_rate_coefficient_for_Maxwellian_electrons_m³_per_s": {"kT = 2 eV": 4.9e-16, "kT = 3 eV": 3.6e-15, "kT = 5 eV": 2.5e-14, "kT = 10 eV": 1.5e-13}, "agreement": "Its first level, at 8.00 eV, is 2% below ωB97M-V's vertical ionisation energy. Its peak is 24% above that on Hartree–Fock's levels, and its rate at kT = 3 eV is 72% above theirs."}, "in_ωB97M-V": {"dipole_moment_D": 0.18, "mean_polarisability_Å³": 19.9}, "atoms_in_ωB97X-D3(BJ)_Å": "Rh 0.000 0.000 0.000; F 0.457 1.598 -2.819; P 0.357 0.177 -2.176; F 1.654 -0.435 -2.794; F -0.675 -0.451 -3.166; F 1.148 -2.986 -0.613; P 0.037 -2.199 0.155; F 0.241 -2.837 1.568; F -1.187 -3.061 -0.293; F -2.320 1.790 1.450; P -1.618 0.394 1.459; F -1.315 0.311 2.989; F -2.896 -0.505 1.439; F 2.930 1.388 0.198; P 1.448 1.518 0.680; F 1.249 3.033 0.347; F 1.719 1.668 2.213", "run_times": ["ωB97X-D3(BJ) relaxations of a neutral species, with its vibrations, and its single points in four functionals and with spin–orbit coupling, and its ions at that structure, its Hartree–Fock orbitals and its dipole in small fields, in PySCF (17 atoms): 6,106 s on 16 vCPUs (AMD EPYC).", "ωB97X-D3(BJ) single points of a neutral and its cation, with the neutral's Hartree–Fock orbitals and G0W0 levels, in PySCF (17 atoms): 1,674 s on 32 vCPUs (Intel Xeon)."]}